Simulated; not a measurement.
{"material": "amorphous La₀.₇Ta₀.₃O₁.₈ on Ge", "family": "amorphous insulators on silicon, germanium and other cubic channels", "design": {"channel": "Ge", "host": "La", "guest": "Ta", "share": 0.3, "nitrogen": 0}, "what": "one cell of amorphous La₀.₇Ta₀.₃O₁.₈", "formula": "La24Ta10O61", "method": "Quenched from the melt with the learned potential PET-MAD, which also gave the vibrations, and relaxed with its cell in r²SCAN (our DFT code). The gap with vibrations is from one snapshot, so its difference from the gap at rest is noisy. A gap is at Γ. It passes over one filled level for every 20 anions, and up to as many empty ones that are spread over fewer than ten atoms. The optical permittivity is from r²SCAN in VASP.", "check_against_measurements": {"summary": "This method failed its check, against internal photoemission from one group on 12 channels and photoemission from seven groups on silicon. Between channels, a change in the insulator's conduction edge over the channel's valence edge was 0.68 eV off (root mean square), where 0.5 was allowed and predicting no change gives 0.70. A change of insulator was 0.69 eV off for electrons, against 0.64, and 0.87 for holes, against 0.92. Without silica, both were about twice as far off as predicting no change. Against internal photoemission, the conduction edges of insulators other than silica lay 0.5 eV too low on silicon, on average, and 0.5 eV too high on germanium. Barriers for holes were 0.7 eV too high on average, and Al₂O₃'s and HfO₂'s on silicon 0.9 to 2.3 eV too high. Nine of the alloy channels weren't compared, SiGe among them. The channel's gap, which the barrier for electrons subtracts, is unchecked, as are the density, the permittivity and the bonds.", "properties": {}}, "caveats": ["By our own rule, a cell is partly crystallised if its cations' strongest Bragg peak is over half a perfect crystal's. Glassy ones have 0.15 to 0.4 of it, and some lie between.", "The hybrid's gaps of these glasses can miss those of real films by about 2 eV either way. Silica's is 9.9 eV against a measured 8.9 (Afanas'ev and Stesmans, 2000)."], "quench_ps": 13.8, "partly_crystallised": false, "density_g_cm3": 6.661, "optical_permittivity_zz": 4.071, "gap_ev": {"r2scan": 4.095, "hse06": 5.133, "dielectric_dependent_pbe0": 5.842, "dielectric_dependent_pbe0_with_vibrations": 5.684}, "cations": {"La": {"anions_around": 7.083, "median_bond_angstrom": 2.503}, "Ta": {"anions_around": 5.7, "median_bond_angstrom": 1.963}}, "largest_force_left_ev_angstrom": 0.03, "structure_from_learned_potential": {"lattice_angstrom": [[11.548, 0.0, 0.0], [0.0, 11.548, 0.0], [0.0, 0.0, 11.548]], "sites_fractional": [["O", 0.7712, 0.1863, 0.1423], ["La", 0.7461, 0.5062, 0.3981], ["O", 0.053, 0.3736, 0.9753], ["O", 0.9625, 0.8503, 0.1804], ["La", 0.6678, 0.2489, 0.8338], ["O", 0.2254, 0.4893, 0.7093], ["O", 0.5216, 0.8288, 0.691], ["O", 0.1119, 0.3069, 0.301], ["O", 0.1635, 0.6067, 0.5185], ["O", 0.7577, 0.6697, 0.5791], ["O", 0.2988, 0.3496, 0.9231], ["O", 0.9946, 0.9836, 0.9897], ["O", 0.6406, 0.4457, 0.9222], ["La", 0.6539, 0.8498, 0.2188], ["La", 0.697, 0.5462, 0.0877], ["La", 0.1901, 0.9916, 0.8816], ["O", 0.8184, 0.1689, 0.6349], ["Ta", 0.9082, 0.289, 0.5567], ["O", 0.6188, 0.6708, 0.3102], ["O", 0.4707, 0.2936, 0.7733], ["La", 0.9033, 0.7802, 0.9738], ["La", 0.3663, 0.7714, 0.0674], ["La", 0.4447, 0.5018, 0.9011], ["O", 0.9971, 0.8463, 0.7643], ["O", 0.9828, 0.8051, 0.517], ["O", 0.076, 0.2665, 0.5797], ["O", 0.8185, 0.9029, 0.3518], ["O", 0.5223, 0.8756, 0.0712], ["O", 0.1985, 0.9086, 0.0842], ["O", 0.142, 0.508, 0.153], ["Ta", 0.0103, 0.5092, 0.0479], ["La", 0.1221, 0.6646, 0.7681], ["O", 0.5894, 0.0515, 0.2858], ["La", 0.2354, 0.8136, 0.4516], ["O", 0.3205, 0.0061, 0.4934], ["O", 0.5316, 0.1412, 0.5054], ["La", 0.4577, 0.5255, 0.2873], ["Ta", 0.8626, 0.0915, 0.0452], ["O", 0.9214, 0.3721, 0.7042], ["O", 0.1193, 0.9822, 0.3207], ["O", 0.9493, 0.1627, 0.4343], ["O", 0.8521, 0.1728, 0.9093], ["Ta", 0.4438, 0.0159, 0.3701], ["Ta", 0.9467, 0.7969, 0.3576], ["O", 0.5166, 0.2011, 0.9858], ["O", 0.3349, 0.4108, 0.4924], ["Ta", 0.074, 0.9654, 0.1672], ["La", 0.0755, 0.5281, 0.3489], ["Ta", 0.3806, 0.2112, 0.8947], ["O", 0.91, 0.4729, 0.1793], ["O", 0.0796, 0.1229, 0.7847], ["Ta", 0.4004, 0.7472, 0.7748], ["O", 0.3733, 0.6576, 0.4531], ["La", 0.4672, 0.0214, 0.6559], ["La", 0.5651, 0.7196, 0.5169], ["O", 0.7815, 0.7664, 0.8026], ["La", 0.6181, 0.8781, 0.8961], ["O", 0.2701, 0.1373, 1.0], ["La", 0.782, 0.5253, 0.7673], ["La", 0.5483, 0.2301, 0.1886], ["O", 0.8655, 0.553, 0.9625], ["O", 0.8865, 0.6531, 0.3414], ["La", 0.9077, 0.0381, 0.755], ["O", 0.302, 0.6607, 0.8849], ["La", 0.1661, 0.1642, 0.4297], ["O", 0.7374, 0.739, 0.0698], ["La", 0.2201, 0.3064, 0.1277], ["La", 0.532, 0.3347, 0.5657], ["La", 0.9022, 0.2767, 0.2751], ["O", 0.3953, 0.3616, 0.1843], ["O", 0.8038, 0.922, 0.6167], ["O", 0.7592, 0.2889, 0.4453], ["O", 0.3663, 0.1434, 0.299], ["La", 0.1096, 0.3217, 0.7726], ["O", 0.6365, 0.4158, 0.2406], ["O", 0.3772, 0.8837, 0.8689], ["Ta", 0.867, 0.7728, 0.6549], ["O", 0.5669, 0.5035, 0.4711], ["O", 0.765, 0.967, 0.027], ["O", 0.9455, 0.6266, 0.6992], ["O", 0.5259, 0.6913, 0.8762], ["La", 0.7318, 0.0603, 0.4694], ["O", 0.6158, 0.0562, 0.7882], ["O", 0.4696, 0.5935, 0.0953], ["O", 0.5576, 0.9196, 0.4713], ["O", 0.4341, 0.5961, 0.677], ["O", 0.2709, 0.7742, 0.6671], ["O", 0.9333, 0.4202, 0.4476], ["O", 0.3902, 0.8799, 0.2994], ["Ta", 0.3057, 0.5453, 0.5724], ["O", 0.324, 0.1115, 0.7762], ["O", 0.6793, 0.3819, 0.682], ["O", 0.0648, 0.6501, 0.9739], ["O", 0.1031, 0.7393, 0.3217], ["O", 0.9972, 0.1187, 0.159]]}, "structure_after_r2scan": {"lattice_angstrom": [[11.543, 0.37, -0.032], [0.37, 11.708, -0.112], [-0.032, -0.112, 11.301]], "sites_fractional": [["O", 0.7763, 0.149, 0.1508], ["La", 0.7416, 0.5195, 0.402], ["O", 0.0735, 0.3606, 0.9765], ["O", 0.9616, 0.8467, 0.175], ["La", 0.6883, 0.2677, 0.8336], ["O", 0.2505, 0.487, 0.7205], ["O", 0.511, 0.8383, 0.692], ["O", 0.1035, 0.2969, 0.3077], ["O", 0.1621, 0.5928, 0.5272], ["O", 0.7473, 0.6805, 0.5679], ["O", 0.3259, 0.3451, 0.931], ["O", 0.0136, 0.9737, 0.9922], ["O", 0.6516, 0.4622, 0.8892], ["La", 0.6432, 0.8532, 0.2289], ["La", 0.6884, 0.5611, 0.0742], ["La", 0.2104, 0.0221, 0.91], ["O", 0.7954, 0.1791, 0.6499], ["Ta", 0.8947, 0.2992, 0.5825], ["O", 0.6091, 0.6777, 0.3054], ["O", 0.5012, 0.311, 0.7586], ["La", 0.907, 0.7707, 0.9718], ["La", 0.3752, 0.7702, 0.0649], ["La", 0.4383, 0.4963, 0.8805], ["O", 0.9796, 0.8351, 0.7675], ["O", 0.9745, 0.8073, 0.5183], ["O", 0.0711, 0.2846, 0.5845], ["O", 0.8131, 0.9055, 0.3476], ["O", 0.5202, 0.8821, 0.0682], ["O", 0.2131, 0.9137, 0.1032], ["O", 0.1501, 0.4934, 0.1657], ["Ta", 0.021, 0.495, 0.0512], ["La", 0.1223, 0.6589, 0.7616], ["O", 0.5603, 0.0505, 0.2766], ["La", 0.225, 0.8103, 0.4522], ["O", 0.304, 0.0, 0.5012], ["O", 0.4952, 0.1391, 0.499], ["La", 0.4533, 0.5287, 0.2836], ["Ta", 0.8756, 0.0807, 0.0357], ["O", 0.9245, 0.36, 0.7398], ["O", 0.0935, 0.9618, 0.3413], ["O", 0.9277, 0.1685, 0.4584], ["O", 0.8727, 0.1841, 0.9185], ["Ta", 0.4231, 0.0191, 0.3669], ["Ta", 0.9451, 0.7931, 0.3536], ["O", 0.5564, 0.2582, 0.9933], ["O", 0.3472, 0.4082, 0.4916], ["Ta", 0.0744, 0.9554, 0.1762], ["La", 0.0675, 0.5104, 0.3554], ["Ta", 0.4254, 0.2083, 0.8985], ["O", 0.9232, 0.4588, 0.1845], ["O", 0.0875, 0.1114, 0.7757], ["Ta", 0.3947, 0.7527, 0.7727], ["O", 0.3644, 0.6534, 0.448], ["La", 0.4416, 0.0302, 0.6572], ["La", 0.5504, 0.7306, 0.5109], ["O", 0.7735, 0.7491, 0.8], ["La", 0.6148, 0.8797, 0.8939], ["O", 0.3394, 0.1358, 0.0167], ["La", 0.7925, 0.5326, 0.7597], ["La", 0.5811, 0.2396, 0.2041], ["O", 0.8712, 0.5503, 0.9682], ["O", 0.8839, 0.6538, 0.3404], ["La", 0.9196, 0.0341, 0.7531], ["O", 0.2983, 0.6743, 0.8837], ["La", 0.1468, 0.1527, 0.4407], ["O", 0.735, 0.7546, 0.0663], ["La", 0.2438, 0.2909, 0.1501], ["La", 0.5493, 0.3274, 0.5435], ["La", 0.8945, 0.2695, 0.2789], ["O", 0.4075, 0.3492, 0.2264], ["O", 0.7896, 0.9274, 0.6317], ["O", 0.6945, 0.2491, 0.391], ["O", 0.3121, 0.1271, 0.3004], ["La", 0.142, 0.3085, 0.7744], ["O", 0.6521, 0.4344, 0.2258], ["O", 0.3593, 0.8959, 0.8597], ["Ta", 0.8569, 0.774, 0.6529], ["O", 0.559, 0.5064, 0.4659], ["O", 0.7901, 0.9722, 0.9557], ["O", 0.9464, 0.6244, 0.6823], ["O", 0.5172, 0.7055, 0.8852], ["La", 0.7197, 0.0584, 0.4662], ["O", 0.5464, 0.0879, 0.8297], ["O", 0.4671, 0.5843, 0.0854], ["O", 0.5551, 0.9234, 0.4664], ["O", 0.4398, 0.6048, 0.6769], ["O", 0.2626, 0.7688, 0.6615], ["O", 0.9114, 0.4024, 0.4467], ["O", 0.3869, 0.8742, 0.3053], ["Ta", 0.3137, 0.5425, 0.5718], ["O", 0.3152, 0.1543, 0.7773], ["O", 0.7438, 0.3994, 0.6036], ["O", 0.0708, 0.63, 0.9728], ["O", 0.1001, 0.7248, 0.3206], ["O", 0.0071, 0.1109, 0.1622]]}, "run_times": ["r²SCAN and HSE06 on the channel's crystal in our DFT code (8 atoms): 44 s on 16 vCPUs (Intel Xeon).", "melt, quench and vibrations of the glass with PET-MAD, 6 runs (95 atoms): 2,157 to 3,503 s each on 4 vCPUs (AMD EPYC).", "r²SCAN relaxation of the glass in our DFT code, 6 runs (95 atoms): 153 to 1,189 s each on 16 vCPUs (AMD EPYC, Intel Xeon).", "levels of the glass in our DFT code, once with HSE06 and twice with dielectric-dependent PBE0, 6 runs (95 atoms): 379 to 467 s each on 16 vCPUs (AMD EPYC, Intel Xeon).", "melt and quench of the insulator on the channel with PET-MAD, 10 runs (216 atoms): 802 to 1,340 s each on 16 vCPUs (AMD EPYC).", "r²SCAN relaxation of the stack in our DFT code, 10 runs (216 atoms): 286 to 861 s each on 16 vCPUs (AMD EPYC, Intel Xeon)."]}